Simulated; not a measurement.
{"formula": "C4H6N8S2", "space_group": "P2_1/c", "property": "point defect", "of": {"defect": "C vacancy", "site": ["C", "4e", 0.3964, 0.066, 0.1387]}, "method": {"name": "HSE06 supercell at one k-point, with the atoms held where r²SCAN+rVV10 left them after a search in PBEsol, and corrected for its size", "program": "VASP 6.6.1, with our DFT code for the band gap and the permittivities, and pydefect 0.10.1 for the correction"}, "notes": ["Only the nearest neighbours are listed, so longer bonds may be left out.", "The remaining notes are on the crystal's structure and ground state.", "In a crystal of molecules, the gap in r²SCAN+rVV10 was typically 35 to 45% narrower than by G₀W₀ in our tests."], "caution": "Some of these results are doubtful; see the notes after them.", "values": {"host_band_gap_eV": 4.56, "stable_charges": [0, -1, -2], "transition_levels": [{"charges": "0/-1", "above_valence_band_eV": 3.87, "below_conduction_band_eV": 0.69}, {"charges": "-1/-2", "above_valence_band_eV": 4.09, "below_conduction_band_eV": 0.47}]}, "structure": {"cell": {"a": 6.236, "b": 8.211, "c": 17.214, "beta": 99.94}, "sites": [["C", "4e", 0.07, 0.1833, 0.3277], ["C", "4e", 0.1444, 0.2085, 0.0291], ["C", "4e", 0.3225, 0.6194, 0.1656], ["C", "4e", 0.3964, 0.066, 0.1387], ["H", "4e", 0.2846, 0.6222, 0.1014], ["H", "4e", 0.3669, 0.0138, 0.1939], ["H", "4e", 0.3371, 0.4939, 0.1867], ["H", "4e", 0.4703, 0.5238, 0.6048], ["H", "4e", 0.4708, 0.6869, 0.1872], ["H", "4e", 0.4957, 0.671, 0.3499], ["N", "4e", 0.0027, 0.5654, 0.3876], ["N", "4e", 0.0097, 0.1541, 0.7306], ["N", "4e", 0.0691, 0.7152, 0.494], ["N", "4e", 0.146, 0.699, 0.1955], ["N", "4e", 0.1536, 0.6257, 0.4405], ["N", "4e", 0.1696, 0.225, 0.7815], ["N", "4e", 0.1806, 0.6995, 0.7569], ["N", "4e", 0.188, 0.117, 0.0947], ["S", "4e", 0.1821, 0.0514, 0.4037], ["S", "4e", 0.3509, 0.2102, 0.4842]], "relaxed_in": "r²SCAN+rVV10", "starting_structure": "a measured one from the Crystallography Open Database"}, "ground_state": {"method": "r²SCAN+rVV10", "program": "our DFT code", "energy_above_hull_meV_per_atom": 337, "magnetic_order": "none"}, "notes_on_the_results": {"notes": ["Charges from +2 to −2 were calculated, in a supercell of 160 atoms whose images lie 10.3 Å apart. There, at one mean-value k-point, away from Γ, VASP relaxed 17 defect structures with PBEsol, and then, with r²SCAN+rVV10, the best at each charge that the defect held. A relaxation stops, often at its first step in the second functional, once it is predicted to gain under 4 meV more in the first or 8 meV in the second, and that gain is counted. One that runs out of steps may have up to 50 meV left. The size correction (after Kumagai and Oba) uses a static permittivity of 3.2 to 4.1 by axis. Of two sites it is on the one that is lowest at a charge of 0, by 0.66 eV in PBEsol. Its other charges were started only there, and on another site its levels may differ. Of the four sites that C has, only three were calculated.", "VASP then ran HSE06 on three of the defect's structures and on the perfect cell, with the atoms held. Those are the states that were stable in r²SCAN or might become so, and the hybrid hasn't tested any other charge. The valence-band top is the perfect cell's highest level, moved by r²SCAN's step from its k-point to the true top, and the gap of 4.6 eV is HSE06's by our DFT code.", "As the Fermi level rises through the gap, the defect's charge goes from 0 to −1, then −2. (0/−1) lies 3.87 eV above the valence-band top and 0.69 eV below the conduction-band bottom. (−1/−2) lies 4.09 eV above the valence-band top and 0.47 eV below the conduction-band bottom. No positive state was found to be stable in the gap.", "Counting from the valence-band top, the study from r²SCAN+rVV10's energies, in the same gap, has (0/−1) at 3.57 eV; (−1/−2) at 4.00 eV.", "At a charge of 0, one H atom nearby moves 1.4 Å, and then has 1 H at 0.75 Å, while 2 other H atoms move 1.0 to 1.4 Å, and 4 atoms have between them formed 1 H–H bond of 0.75 Å and 1 H–N bond of 1.02 Å. At a charge of −1, with one unpaired electron and 75% of the atoms' spin on two S, one H atom nearby moves 1.8 Å, into the empty site, and then has 1 N at 1.01 Å, while 2 other H atoms move 1.0 to 1.4 Å, and 4 atoms have between them formed 1 H–H bond of 0.75 Å and 1 H–N bond of 1.01 Å. At a charge of −2, one H atom nearby moves 1.8 Å, into the empty site, and then has 1 H at 0.76 Å, while 2 other H atoms move 1.2 to 1.3 Å, and 4 atoms have between them formed 1 H–H bond of 0.76 Å and 1 H–S bond of 1.34 Å.", "It didn't settle on every site, so a lower one may have been missed.", "The charge −1 is stable by only 0.11 eV, which is within this method's error, so it may not be stable at all. In the study in r²SCAN, the last electron at a charge of −1 and −2 is bound hardly more deeply, if at all, than one that traps itself in the perfect crystal, which gains 1.28 eV with its self-interaction avoided. So it may belong or pass to the host, and those charges may not be stable. HSE06 often makes so wide a gap too narrow, by a few tenths of an eV or, in the widest, by over 2 eV, so levels may lie further from one edge or both than is given, and one just inside the true gap may be missed.", "The remaining notes are on the crystal's structure and ground state.", "Its volume ends 7% smaller and its cell's c ends 7% shorter than in the measured structure from which it began. The calculation leaves out thermal and zero-point expansion."], "on_the_method": {"known_error": "This sort of defect wasn't checked systematically, but donors' levels deeper than 0.1 eV were 0.3 eV from measured ones on average, and anion vacancies' 0.5 eV."}}, "run_times": {"this_property": ["Our DFT code, r²SCAN single point, 2 runs (80 atoms): 14 s (12 k-points) and 18 s (48 k-points) on 16 vCPUs (Intel Xeon).", "Our DFT code, r²SCAN single point with band energies, 3 runs (80 atoms): from 14 s (12 k-points, bands at 13 k-points) to 39 s (12 k-points, bands at 57 k-points) on 16 vCPUs (Intel Xeon), summing to 77 s.", "Our DFT code, HSE06 single point with band energies (80 atoms, 9 k-points, bands at 1 k-point): 3.0 min on 32 vCPUs (Intel Xeon).", "Our DFT code, r²SCAN DFPT Γ-point phonons, permittivity and Born charges with their ground state (80 atoms, 12 k-points, further k-points of its own for the field's response): 11 min on 16 vCPUs (Intel Xeon).", "pydefect, finite-size charge corrections, 22 runs: 2 to 4 s each on 4 vCPUs (AMD EPYC), summing to 64 s.", "Its runs, timed or not, include those on the perfect crystal, and the semilocal search for the defect's structures."]}}